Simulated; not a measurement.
{"material": "amorphous SiO₂/largely crystalline HfO₂ with an oxide layer of 75% Ga and 25% W", "family": "dipole layers between amorphous silica and largely crystalline hafnia", "design": {"dopant": "W", "codopant": "Ga", "share": 75}, "added_cations_1e14_per_cm2": {"Ga": 5.44, "W": 1.81}, "method": "Learned potentials made this structure. NEP89 quenched the two films, and PET-MAD relaxed them, and then, with every mass set to 25 u, melted the middle of the stack at 5000 K, held it at 3200 K for 4.5 ps, cooled it to 1400 K in 9 ps and then to 100 K, and relaxed it. r²SCAN at 500 eV (PAW, Γ point, dipole correction) then relaxed it for up to 12 steps, towards 0.12 eV/Å. Atoms tagged 0 stayed where the potentials put them, and those tagged 2 moved as one body. The undoped stacks' and crystalline oxides' values were calculated beforehand in the DFT code, with the same PAW files. A threshold shift is the vacuum step of a blank, which is the same stack with a layer of HfO₂, less this stack's.", "check_against_measurements": "This method missed its check: for six elements, differences between mean shifts were 0.32 V off, where 0.25 was allowed and predicting no change gives 0.44. That supports a large change's direction, and not its size. The other quantities are unchecked. No measured shift was compared for Ga. No measured shift was compared for W.", "limits": "There is no silicon channel, gate metal or fixed charge, and the layer was put at the interface by hand. The potentials have no explicit long-range electrostatics. PET-MAD's energies favour large dipoles more than r²SCAN's do, so it probably exaggerates differences between layers. The slab's free faces can set its gap. The melt's height is fixed by an assumed volume for each oxide, which the added thickness mostly repeats.", "note": "This is one small glass. Its step scatters from glass to glass by 0.6 to 1.2 V, depending on the layer, so only the mean of many is a prediction. A state's shares are as the DFT code divides it among the atoms, and another division would give other shares.", "zero_of_the_shifts": "The blank only adds HfO₂ to HfO₂, which should shift nothing, yet its vacuum step lies 0.26 ± 0.05 V from that of the stack with no layer, for an unknown cause. So the zero of these shifts is unsure by about that much, and those from the blank were mostly more negative than the measured ones.", "threshold_shift_of_all_cells_V": {"mean": 0.185, "standard_error": 0.071, "cells": 127, "mean_from_the_stack_with_no_layer": 0.453}, "r2SCAN": {"vacuum_step_hafnia_less_silica_eV": -1.401, "slab_gap_eV": 3.801, "highest_filled_state_shares": {"O": 0.96, "Si": 0.0, "Hf": 0.03, "Ga": 0.01, "W": 0.01}, "lowest_empty_state_shares": {"O": 0.4, "Si": 0.0, "Hf": 0.06, "Ga": 0.01, "W": 0.52}, "threshold_shift_V": 0.45, "largest_force_left_eV_per_angstrom": 0.093, "dopants": {"Ga": {"effective_coordination_number": 4.16, "oxygen_bond_angstrom": 1.887, "share_of_its_oxygens_on_Si": 0.24, "share_of_its_oxygens_on_Hf": 0.68}, "W": {"effective_coordination_number": 4.84, "oxygen_bond_angstrom": 1.861, "share_of_its_oxygens_on_Si": 0.18, "share_of_its_oxygens_on_Hf": 0.64}}, "Si_O_Si_bridges": 42, "oxygens_on_one_Si": 11, "O_O_bonds": 0}, "structure_from_the_learned_potentials": {"cell_angstrom": [10.5, 10.5, 29.0], "elements": "O O O O Si O O Si O O O Si O O Si O O Si O O O O O O O O O O Si O Si O Si O O Si O Si O O O O Si O Si O O Si O O Si Si Si O O Si O O O O O Si Si O Si Si O Si Si Si O O O O O O O O O O Hf Hf Hf Hf Hf O Hf O O Hf Hf O O O O O O O O Hf O O O Hf Hf O Hf O O Hf Hf O Hf O O Hf O O O O O O Hf O O Hf Hf Hf O O Hf Hf Hf O Hf O O O O O O O O O O Ga W O O O Ga Ga O O O O Ga O Ga W O O O O O O Ga", "tags": "01000010101100001000110010110110011101110110101010101000111111100011011021212121222121112212122222112212122111122221211112211211211122221111122111111111111111111111111", "positions_angstrom": [[1.927, 1.31, 7.596], [8.551, 8.326, 16.77], [3.949, 4.829, 5.825], [0.362, 1.265, 5.475], [1.901, 1.433, 5.963], [4.692, 8.739, 5.34], [4.165, 9.609, 18.698], [2.369, 4.428, 5.954], [0.625, 0.029, 18.038], [0.579, 6.617, 7.398], [0.031, 8.4, 9.803], [5.284, 6.791, 10.513], [9.398, 4.539, 7.176], [5.057, 4.369, 8.025], [8.849, 8.543, 6.02], [2.846, 0.21, 5.448], [0.182, 10.011, 11.926], [0.757, 1.27, 8.712], [10.086, 7.746, 5.299], [2.122, 8.178, 5.82], [8.694, 1.644, 11.2], [10.186, 6.261, 11.894], [7.41, 8.107, 5.387], [7.438, 3.297, 8.401], [5.78, 2.554, 10.042], [5.612, 6.641, 6.634], [4.883, 7.768, 9.266], [4.291, 8.713, 13.256], [5.364, 5.053, 6.594], [10.368, 3.057, 12.628], [5.388, 1.106, 10.655], [6.166, 9.104, 7.459], [8.04, 3.655, 6.924], [3.568, 2.628, 16.427], [0.334, 5.224, 9.504], [9.068, 8.095, 9.178], [9.86, 1.13, 7.908], [9.828, 2.814, 11.107], [4.316, 1.415, 11.764], [0.365, 2.405, 9.882], [2.357, 2.89, 5.401], [7.962, 9.159, 9.753], [9.595, 9.552, 13.04], [6.804, 4.389, 6.113], [2.123, 1.772, 16.39], [1.598, 4.3, 7.41], [8.417, 8.709, 12.296], [5.981, 8.136, 6.151], [6.702, 0.118, 11.534], [1.528, 5.65, 5.2], [7.301, 9.003, 11.206], [9.491, 1.085, 6.32], [6.107, 3.921, 9.204], [8.904, 10.156, 5.869], [3.611, 9.394, 7.646], [0.962, 7.053, 5.881], [4.0, 6.693, 11.505], [2.373, 8.732, 11.229], [8.659, 6.616, 9.723], [1.326, 0.056, 9.615], [4.495, 3.92, 13.97], [7.786, 1.199, 12.452], [3.219, 7.881, 12.356], [8.875, 8.168, 7.594], [4.966, 9.235, 8.538], [0.256, 5.11, 7.914], [5.949, 5.306, 10.152], [9.65, 5.612, 10.555], [3.306, 9.262, 6.047], [1.002, 9.395, 10.666], [5.112, 10.487, 9.54], [8.444, 2.309, 6.1], [2.557, 6.499, 23.738], [7.937, 8.474, 19.351], [2.553, 1.25, 23.741], [8.43, 5.945, 17.764], [6.055, 8.939, 23.797], [0.716, 4.967, 18.294], [4.302, 1.289, 21.787], [9.089, 6.17, 14.753], [9.556, 5.128, 22.267], [4.305, 2.542, 23.371], [0.806, 7.791, 23.368], [0.138, 3.573, 14.564], [7.804, 7.792, 23.368], [2.382, 0.029, 20.126], [0.893, 6.422, 19.67], [9.757, 2.676, 19.351], [7.804, 1.292, 21.786], [0.805, 2.541, 23.369], [0.838, 1.42, 19.536], [2.556, 8.939, 23.8], [2.698, 7.572, 19.427], [0.807, 4.013, 21.98], [0.801, 1.29, 21.785], [2.555, 3.69, 23.798], [9.554, 6.496, 23.739], [7.802, 6.541, 21.784], [0.933, 5.405, 14.508], [2.246, 9.185, 18.223], [6.053, 6.498, 23.738], [9.555, 3.687, 23.792], [5.477, 9.723, 16.168], [2.557, 10.378, 22.272], [9.379, 9.453, 18.298], [6.055, 1.249, 23.741], [6.055, 5.128, 22.268], [6.902, 7.783, 14.844], [9.492, 5.67, 20.18], [7.704, 6.552, 19.589], [4.281, 1.017, 19.716], [7.805, 9.264, 21.981], [6.055, 10.378, 22.271], [9.556, 8.936, 23.792], [6.056, 3.69, 23.795], [7.885, 1.657, 19.624], [4.303, 6.539, 21.782], [9.589, 3.639, 16.169], [4.393, 6.681, 15.28], [6.117, 10.421, 20.173], [6.052, 5.362, 20.159], [4.305, 4.012, 21.981], [4.305, 7.79, 23.369], [6.645, 5.432, 16.003], [5.304, 1.101, 17.957], [7.805, 2.542, 23.369], [6.141, 9.433, 18.392], [4.819, 4.535, 15.792], [4.305, 9.262, 21.982], [2.725, 5.227, 20.029], [2.41, 6.632, 15.381], [2.593, 4.052, 18.275], [9.557, 10.377, 22.269], [0.809, 9.264, 21.982], [2.555, 5.127, 22.268], [7.804, 4.014, 21.98], [7.823, 0.309, 18.105], [7.667, 3.42, 18.475], [2.838, 2.474, 19.558], [9.568, 0.202, 20.107], [1.328, 2.461, 17.631], [9.555, 1.245, 23.741], [0.804, 6.538, 21.784], [5.96, 2.508, 15.853], [4.367, 0.95, 14.392], [0.098, 6.823, 13.525], [4.88, 1.125, 16.116], [2.81, 4.989, 16.414], [6.318, 7.758, 11.33], [2.872, 0.351, 16.683], [4.917, 2.338, 13.236], [5.165, 8.35, 14.812], [10.25, 8.554, 14.096], [8.956, 4.164, 10.769], [5.915, 2.421, 20.054], [1.363, 2.095, 15.024], [9.408, 4.093, 17.946], [0.308, 8.113, 18.861], [4.279, 6.676, 19.83], [7.929, 6.748, 15.931], [8.727, 0.379, 13.507], [4.641, 4.467, 17.98], [2.119, 7.269, 13.4], [2.056, 8.062, 16.603], [6.775, 2.233, 13.063], [5.711, 7.448, 18.881], [5.99, 3.886, 19.004]]}, "structure_after_r2SCAN": {"cell_angstrom": [10.5, 10.5, 29.0], "elements": "O O O O Si O O Si O O O Si O O Si O O Si O O O O O O O O O O Si O Si O Si O O Si O Si O O O O Si O Si O O Si O O Si Si Si O O Si O O O O O Si Si O Si Si O Si Si Si O O O O O O O O O O Hf Hf Hf Hf Hf O Hf O O Hf Hf O O O O O O O O Hf O O O Hf Hf O Hf O O Hf Hf O Hf O O Hf O O O O O O Hf O O Hf Hf Hf O O Hf Hf Hf O Hf O O O O O O O O O O Ga W O O O Ga Ga O O O O Ga O Ga W O O O O O O Ga", "tags": "01000010101100001000110010110110011101110110101010101000111111100011011021212121222121112212122222112212122111122221211112211211211122221111122111111111111111111111111", "positions_angstrom": [[1.927, 1.31, 7.596], [8.061, 7.99, 16.843], [3.949, 4.829, 5.825], [0.362, 1.265, 5.475], [1.901, 1.433, 5.963], [4.692, 8.739, 5.34], [4.236, 9.122, 18.476], [2.369, 4.428, 5.954], [0.724, -0.498, 17.904], [0.579, 6.617, 7.398], [-0.033, 8.354, 9.794], [5.254, 6.747, 10.483], [9.398, 4.539, 7.176], [5.057, 4.369, 8.025], [8.849, 8.543, 6.02], [2.846, 0.21, 5.448], [0.182, 9.881, 11.949], [0.757, 1.27, 8.712], [10.086, 7.746, 5.299], [2.122, 8.178, 5.82], [8.725, 1.512, 11.087], [10.048, 6.194, 11.877], [7.41, 8.107, 5.387], [7.438, 3.297, 8.401], [5.77, 2.542, 10.043], [5.612, 6.641, 6.634], [4.885, 7.768, 9.26], [4.172, 8.498, 13.214], [5.364, 5.053, 6.594], [10.33, 2.928, 12.532], [5.403, 1.081, 10.635], [6.166, 9.104, 7.459], [8.04, 3.655, 6.924], [3.512, 2.27, 16.291], [0.307, 5.208, 9.505], [9.011, 8.044, 9.173], [9.86, 1.13, 7.908], [9.794, 2.742, 11.017], [4.317, 1.305, 11.747], [0.393, 2.426, 9.836], [2.357, 2.89, 5.401], [7.882, 9.074, 9.75], [9.577, 9.422, 13.036], [6.804, 4.389, 6.113], [2.093, 1.373, 16.175], [1.598, 4.3, 7.41], [8.369, 8.636, 12.286], [5.981, 8.136, 6.151], [6.705, 0.067, 11.516], [1.528, 5.65, 5.2], [7.246, 8.936, 11.213], [9.491, 1.085, 6.32], [6.105, 3.905, 9.2], [8.904, 10.156, 5.869], [3.611, 9.394, 7.646], [0.962, 7.053, 5.881], [3.928, 6.562, 11.398], [2.323, 8.617, 11.153], [8.603, 6.547, 9.668], [1.265, 0.034, 9.626], [4.409, 3.61, 13.911], [7.847, 1.115, 12.381], [3.119, 7.713, 12.265], [8.875, 8.168, 7.594], [4.966, 9.235, 8.538], [0.256, 5.11, 7.914], [5.971, 5.291, 10.134], [9.579, 5.544, 10.521], [3.306, 9.262, 6.047], [0.96, 9.33, 10.64], [5.124, 10.493, 9.506], [8.444, 2.309, 6.1], [2.61, 5.953, 23.576], [8.119, 7.956, 19.364], [2.606, 0.704, 23.579], [8.508, 5.542, 17.614], [6.108, 8.393, 23.635], [0.717, 4.464, 18.112], [4.355, 0.743, 21.625], [9.119, 5.939, 14.745], [9.609, 4.582, 22.105], [4.359, 1.997, 23.209], [0.86, 7.245, 23.207], [0.161, 3.294, 14.456], [7.857, 7.246, 23.206], [2.455, -0.518, 19.976], [0.934, 5.869, 19.526], [9.81, 2.137, 19.224], [7.858, 0.746, 21.624], [0.859, 1.995, 23.208], [0.91, 0.906, 19.368], [2.609, 8.394, 23.638], [2.827, 6.94, 19.193], [0.86, 3.467, 21.819], [0.854, 0.745, 21.623], [2.609, 3.145, 23.636], [9.607, 5.95, 23.577], [7.856, 5.996, 21.622], [0.913, 5.134, 14.404], [2.325, 8.627, 18.139], [6.107, 5.952, 23.577], [9.609, 3.141, 23.63], [5.471, 9.292, 16.054], [2.611, 9.832, 22.11], [9.446, 8.958, 18.258], [6.108, 0.704, 23.579], [6.108, 4.582, 22.106], [6.859, 7.353, 14.638], [9.548, 5.109, 20.018], [7.774, 6.065, 19.454], [4.374, 0.464, 19.551], [7.858, 8.719, 21.819], [6.108, 9.832, 22.109], [9.609, 8.39, 23.63], [6.109, 3.144, 23.634], [7.944, 1.179, 19.495], [4.356, 5.994, 21.62], [9.559, 3.241, 16.01], [4.408, 6.325, 15.106], [6.182, 9.888, 19.99], [6.068, 4.87, 19.994], [4.358, 3.467, 21.82], [4.358, 7.244, 23.207], [6.623, 5.053, 15.932], [5.471, 0.564, 17.766], [7.859, 1.997, 23.208], [6.27, 8.934, 18.117], [4.784, 4.198, 15.716], [4.358, 8.717, 21.82], [2.654, 4.624, 19.913], [2.443, 6.281, 15.216], [2.586, 3.56, 18.11], [9.61, 9.832, 22.107], [0.862, 8.718, 21.82], [2.609, 4.582, 22.107], [7.858, 3.468, 21.818], [7.945, -0.149, 17.992], [7.729, 2.99, 18.391], [2.908, 1.903, 19.302], [9.652, -0.341, 19.961], [1.295, 1.966, 17.449], [9.609, 0.7, 23.58], [0.858, 5.993, 21.622], [5.843, 2.288, 15.912], [4.931, 0.519, 14.249], [0.05, 6.648, 13.516], [4.848, 0.774, 16.029], [2.796, 4.655, 16.32], [6.237, 7.717, 11.364], [2.963, -0.007, 16.344], [5.051, 2.106, 13.22], [5.15, 8.038, 14.67], [10.176, 8.392, 14.097], [8.905, 4.08, 10.704], [5.946, 1.914, 19.863], [1.363, 1.753, 14.814], [9.412, 3.679, 17.789], [0.414, 7.583, 18.701], [4.435, 6.11, 19.62], [7.83, 6.398, 15.838], [8.755, 0.3, 13.464], [4.619, 4.088, 17.917], [2.025, 7.043, 13.279], [2.087, 7.716, 16.413], [6.883, 2.221, 12.95], [5.848, 6.976, 18.704], [6.01, 3.388, 18.822]]}, "run_times": ["melt and quench of 2 cells with the learned potential PET-MAD, 64 runs (167 atoms): 2,090 to 6,713 s each on 4 vCPUs (AMD EPYC, Intel Xeon).", "r²SCAN relaxation, 127 runs (167 atoms): 114 to 1,337 s each on 16 vCPUs (AMD EPYC, Intel Xeon).", "HSE06 single point, 4 runs (167 atoms): 432 to 1,443 s each on 16 vCPUs (AMD EPYC, Intel Xeon)."]}